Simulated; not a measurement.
{"formula": "Cs2CO3", "space_group": "P2_1/c", "property": "lattice thermal conductivity", "of": {"temperature_K": 300}, "method": {"name": "the phonons' Boltzmann equation with three-phonon, four-phonon and isotope scattering, and wave-like tunnelling between branches, on forces from r²SCAN", "program": "The DFT code, phono3py 4.13 and FourPhonon 1.3, with our own scripts for the force constants", "known_error": "In our tests near 300 K, some in PBEsol, crystals that were too anharmonic for this method or had imaginary modes came out at 0.3 to 4 times the measured value."}, "notes": ["The crystal is taken as perfectly ordered, and any mixing of its elements on one kind of site, as in a solid solution, would usually lower the conductivity, and greatly if their masses differ widely.", "An element's sites are numbered in the order in which the structure lists them.", "Wavevectors q are in the reciprocal axes of the conventional cell.", "The remaining notes are on the crystal's structure and ground state.", "The gap in r²SCAN is typically 20 to 30% too narrow, by our tests."], "caution": "Some of these results are doubtful; see the notes after them.", "values": {"conductivity_W_per_m_K": null}, "structure": {"cell": {"a": 6.105, "b": 10.106, "c": 8.301, "beta": 97.15}, "sites": [["Cs", "4e", 0.2453, 0.1976, 0.4857], ["Cs", "4e", 0.2528, 0.5886, 0.3324], ["C", "4e", 0.2675, 0.5708, 0.7389], ["O", "4e", 0.1331, 0.606, 0.8395], ["O", "4e", 0.2458, 0.044, 0.1688], ["O", "4e", 0.4252, 0.6487, 0.7073]], "relaxed_in": "r²SCAN", "starting_structure": "a calculated one from the Materials Project"}, "ground_state": {"method": "r²SCAN", "program": "dft", "energy_above_hull_meV_per_atom": 0, "magnetic_order": "none"}, "notes_on_the_results": {"notes": ["The conductivity isn't settled, since at 300 K the calculated widths of its phonons are on average 88.7% of their frequencies, counting none as over 100%, and we trust this perturbation theory only up to 8%. Without four-phonon scattering, whose calculated rates are unsure once they are so high, the mean width would be 16.6%. The fitted force constants give no imaginary phonon.", "The mesh of phonons is too coarse for it. The solution itself came to 0.79 W/(m K), as a mean over directions. That and the figures below may be far off, and count as no values. In our tests, crystals that were too anharmonic mostly came out at 0.4 to 0.9 times their measured conductivities, but CuI at 4 times. The force constants were fitted to the forces in 70 randomly displaced supercells, with Born charges found by perturbation theory with r²SCAN.", "By direction, the solution came to 0.93 W/(m K) along a, 0.85 along b and 0.71 along c, and its principal values are 0.22, 0.85 and 1.29. The lowest lies 35° from the normal to a and b.", "The heat capacity is 1.43 MJ/(m³ K). In displacements as large as classical thermal motion's, the cubic forces are 15% of the harmonic ones. The strongest bonds set that figure, which says little of a loosely held atom. Over all the modes, most of which carry little heat, the phonons' widths are on average 88.7% of their frequencies, and would be 16.6% without four-phonon scattering. Four-phonon collisions make 87% of the scattering of those that carry the heat.", "Half of the heat is carried by phonons below 16 cm⁻¹, and nine tenths below 182, in a spectrum that reaches 1455 and whose widest gap runs from 201 to 671. Half is carried by free paths of over 0.46 nm, in modes that hold 0.17% of the heat capacity. Half is carried by phonons that are faster than 1.3 km/s, and half by those that live longer than 0.35 ps. These medians follow whichever modes still carry the heat, so more scattering can raise them. Those figures are of the mean over directions. In the worst one, half of the heat is carried by modes that hold 0.15% of the heat capacity, and the carriers' velocities have a median component that way of 0.89 km/s, and their lifetimes a median of 0.29 ps. In the best, those are 0.42%, 0.86 km/s and 0.14 ps.", "By frequency, in steps of 20 cm⁻¹ from zero, the shares of the heat are 59, 13, 3, 3, 2, 1, 2, 2, 5 and 8%, with 3% above 200. By branch, counted from the lowest at each wavevector, the first 6 carry 23, 35, 12, 1, 1 and 0%, and the other 66 together 29%.", "These are the 8 modes with the largest shares of the heat on this mesh of 225 wavevectors, each with its number of equivalent wavevectors, its frequency, speed and lifetime, and their joint share: branch 1 at q = (0, 1/5, 0), ×2, 8 cm⁻¹, 1.2 km/s, 4.4 ps, 12.8%; branch 2 at q = (0, 1/5, 0), ×2, 13 cm⁻¹, 1.9 km/s, 1.8 ps, 12.1%; branch 2 at q = (1/9, 0, 0), ×2, 10 cm⁻¹, 1.5 km/s, 1.7 ps, 6.7%; branch 2 at q = (0, 0, 1/5), ×2, 12 cm⁻¹, 1.5 km/s, 0.92 ps, 4.9%; branch 2 at q = (1/9, 1/5, 0), ×4, 16 cm⁻¹, 1.7 km/s, 0.42 ps, 3.9%; branch 1 at q = (1/9, 0, 0), ×2, 9 cm⁻¹, 1.6 km/s, 0.79 ps, 3.3%; branch 3 at q = (0, 0, 1/5), ×2, 18 cm⁻¹, 2.0 km/s, 0.29 ps, 2.9%; branch 3 at q = (0, 2/5, 0), ×2, 25 cm⁻¹, 1.7 km/s, 0.65 ps, 2.6%. The modes nearest Γ also stand for the longer waves that the mesh misses, so their shares, and those of the lowest frequencies, depend on the mesh. The four-phonon rates are sampled at random, so the lifetime and share of a mode that is scattered mostly that way can be far off.", "It would be 14% higher without four-phonon scattering, the same with one isotope of each element, and the same by relaxation times, which treat every collision as resisting the flow. Tunnelling between modes gives 99% of it, or 0.78 W/(m K), which is left out of the shares of the heat above. In grains of 100 nm, whose walls scatter every phonon, it is 0.79 W/(m K), or 100% as much. That includes 0.78 W/(m K) of tunnelling, which was calculated again with the walls' scattering added to the modes' widths. Of the heat in those grains, tunnelling aside, half is carried below 16 cm⁻¹ and nine tenths below 183, and the lowest three branches carry 69%. With tunnelling, the conductivity within such a grain is 0.93 W/(m K) along a, 0.85 along b and 0.71 along c. Tunnelling isn't calculated again for the mean values without four-phonon scattering and with one isotope of each element, but is held at 0.78 W/(m K).", "By the fitted force constants, the lowest optical mode at Γ is 31 cm⁻¹, with 84% of its kinetic energy on Cs (73% on Cs1 and 10% on Cs2) and 15% on O (12% on O1); and the lowest mode of the waves that double the cell, at q = (1/2, 0, 1/2), is 19 cm⁻¹, with 85% of its kinetic energy on Cs (50% on Cs1 and 35% on Cs2) and 13% on O. Under 40 cm⁻¹ the fit can be off by tens of cm⁻¹, and can hide a weak instability. A mode can be low because its atoms are heavy, so these shares needn't show which atom is held most loosely.", "At 300 K its phonons are strongly damped. Heat then also shifts their frequencies, which is left out, and can change the value by a third or more. The widths and the four-phonon share may be too high, and the conductivity too low, since the crystal has stiff bonds, with phonons up to 1455 cm⁻¹, and where such bonds swing, as in a molecular ion, this method can overstate four-phonon scattering.", "A separate calculation of its harmonic spectrum, by frozen waves, found no imaginary mode at its own wavevectors."]}, "run_times": {"this_property": ["Drawing of randomly displaced supercells: 2 s on 4 vCPUs (AMD EPYC).", "r²SCAN single point, 66 runs: from 10 s (120 atoms, 1 k-point) to 31 s (120 atoms, 4 k-points) on 16 vCPUs (AMD EPYC), summing to 18 min.", "r²SCAN single point, 8 runs (72 atoms, 2 k-points): 19 to 27 s each on 4 vCPUs (AMD EPYC), summing to 3.4 min.", "r²SCAN DFPT permittivity and Born charges with their ground state (24 atoms, 24 k-points, further k-points of its own for the field's response): 29 s on 16 vCPUs (Intel Xeon).", "phono3py and FourPhonon, phonon Boltzmann transport with three-phonon scattering and randomly sampled four-phonon processes, after a fit of force constants to given forces (24 atoms, 225 three-phonon q-points): 6.6 min on 16 vCPUs (AMD EPYC).", "Together these used 7.0 vCPU-hours."]}}